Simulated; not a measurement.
{"material": "Ni₂Al₃ with Zn on 3 of 8 Ni sites", "family": "alloyed compounds of solder joints and wire bonds", "design": {"compound": "Ni2Al3", "pad_additive": "Zn", "pad_percent": 40, "solder_additive": "none", "solder_percent": 40}, "formula": "Ni5Zn3Al12", "started_from": "a structure of the plain compound from a list of calculated crystals, which a learned potential may have relaxed", "space_group_of_that_start": "P-3m1", "method": "r²SCAN, at 0 K, with the cell and atoms relaxed and without spin–orbit coupling", "check_against_measurements": {"summary": "For plain compounds the change of volume passed its check against diffraction, where differences between two missed by 1.6 percentage points (root mean square, 106 crystals), or 2.1 for those of Fe and Co (19). So did an additive's effect on it in alloys without Fe or Co, missing by 0.8 in 10 series. The heat was compared with calorimetry on 52 crystals, and on 11 additions, whose effects it missed by 3.7 kJ for each mole of atoms, against a bar of 2.5, and the energy above rivals is unchecked.", "properties": {"change of volume": {"bar": "missed, with an error in an additive's effect of 1.01 percentage points in alloys with Fe or Co, the only ones that missed, against a bar of 1 and 1.7 for predicting no change", "least_change_taken_as_resolved": "2.2 percentage points"}, "heat of reaction": {"bar": "missed, with an error in a change of 11 kJ for each mole of atoms, against a bar of 8 and 27 for predicting no change", "least_change_taken_as_resolved": "11.1 kJ/mol of atoms"}}}, "warnings": "The compound is in the lowest of the ordered structures that were tried, which isn't always the one that is known, and it may form only when hot or under pressure. Most measured compounds of Cu, Ni, Fe and Co give out more heat than is calculated, so a positive heat needn't mean that one doesn't form. The rivals are the elements and a list of binary compounds, calculated in the same way, with no solid solutions or ternary compounds. Phonons aren't tested.", "volume_change_on_forming_from_the_solid_elements_percent": 0.43, "heat_of_formation_kJ_per_mole_of_atoms": -36.86, "energy_above_its_rivals_kJ_per_mole_of_atoms": 2.53, "rivals_lowest_mixture_by_shares_of_the_atoms": {"Zn": 0.15, "Ni2Al3": 0.25, "NiAl3": 0.6}, "largest_move_of_an_atom_on_relaxing_angstrom": 0.53, "largest_strain_of_the_cells_shape_percent": 1.2, "passes_the_test_of_stability": true, "test_of_stability": "On relaxing, no atom moves by over 0.6 Å and the cell's shape strains by at most 12%. The crystal also lies at most 5 kJ for each mole of atoms above its rivals, or, if the compound without additives already lies above its own rivals, at most 5 kJ more than that.", "volume_cubic_angstrom_per_atom": 14.403, "density_g_per_cm3": 4.689, "structure_before_relaxing": {"cell_angstrom": [[4.9721, -4.0863, 0.0], [4.9721, 4.0863, 0.0], [-4.9721, 0.0, 7.0778]], "symbols": ["Al", "Al", "Al", "Ni", "Ni", "Al", "Al", "Al", "Ni", "Zn", "Al", "Al", "Al", "Ni", "Zn", "Al", "Al", "Al", "Ni", "Zn"], "fractional_positions": [[0.5, 0.0, 0.0], [0.99035, 0.49035, 0.33333], [0.50965, 0.50965, 0.16667], [0.73981, 0.23981, 0.33333], [0.76019, 0.76019, 0.16667], [-0.0, -0.0, 0.5], [0.49035, 0.49035, 0.83333], [0.00965, 0.50965, 0.66667], [0.23981, 0.23981, 0.83333], [0.26019, 0.76019, 0.66667], [0.0, 0.5, 0.0], [0.49035, 0.99035, 0.33333], [0.00965, 0.00965, 0.16667], [0.23981, 0.73981, 0.33333], [0.26019, 0.26019, 0.16667], [0.5, 0.5, 0.5], [0.99035, 0.99035, 0.83333], [0.50965, 0.00965, 0.66667], [0.73981, 0.73981, 0.83333], [0.76019, 0.26019, 0.66667]]}, "structure_after_relaxing": {"cell_angstrom": [[4.9167, -4.113, -0.0009], [4.9167, 4.113, -0.0009], [-4.9179, -0.0, 7.1231]], "symbols": ["Al", "Al", "Al", "Ni", "Ni", "Al", "Al", "Al", "Ni", "Zn", "Al", "Al", "Al", "Ni", "Zn", "Al", "Al", "Al", "Ni", "Zn"], "fractional_positions": [[0.52703, 0.01341, 0.00528], [0.9617, 0.49161, 0.32294], [0.50295, 0.50295, 0.1572], [0.73397, 0.23842, 0.33648], [0.75413, 0.75413, 0.16429], [0.00349, 0.00349, 0.49052], [0.49441, 0.49441, 0.85123], [0.02013, 0.49353, 0.66779], [0.22814, 0.22814, 0.83354], [0.26124, 0.74521, 0.6626], [0.01341, 0.52703, 0.00528], [0.49161, 0.9617, 0.32294], [0.00392, 0.00392, 0.17354], [0.23842, 0.73397, 0.33648], [0.25796, 0.25796, 0.17617], [0.55397, 0.55397, 0.50041], [0.97861, 0.97861, 0.83283], [0.49353, 0.02013, 0.66779], [0.73616, 0.73616, 0.83012], [0.74521, 0.26124, 0.6626]]}, "additives_sites": "One ordered arrangement, the lowest that the learned potential PET-MAD found on relaxing candidates. It also gave the starting volume.", "unused_percentage": "Where the design's additive is \"none\", nothing is added, and the percentage beside it has no effect.", "run_times": ["search of arrangements with the learned potential PET-MAD (20 atoms): 60 s on 16 vCPUs (AMD EPYC).", "r²SCAN relaxation of the cell, 2 runs (20 atoms): 275 to 542 s each on 16 vCPUs (AMD EPYC, Intel Xeon).", "r²SCAN bands in the DFT code (20 atoms): 63 s on 16 vCPUs (Intel Xeon)."]}